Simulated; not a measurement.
{"formula": "Hf7TiO16", "space_group": "P-1", "property": "orbital make-up of the electronic states", "method": {"name": "r²SCAN, with Löwdin's projections of the states", "program": "our DFT code", "known_error": "In our tests on 61 crystals, our DFT code and VASP agreed within 0.05 eV on a centre and 1 point on a share nine times in ten, but another choice of orbitals often changes a share by 10 to 60% of itself, and typically moves a centre by 0.1 eV, or by 0.3 for an early metal's d and 0.7 for a metal's p."}, "notes": ["Our DFT code projects the states on free atoms' orbitals, made orthogonal by Löwdin's method, and our own script averages over energy, so counts and shares are approximate.", "A shell's centre is the mean energy of the middle 80% of its filled states, over all its element's atoms, and its marks are the means around their 10% and 90% points. Its count includes its share of the bonds, so a formally empty shell has one too.", "What a shell has below the lowest energy that is counted, as in the 2s bands of N, O and F, is left out, so its count can be short.", "Energies are from the valence-band top, and states are counted down to −12 eV. A shell may have gaps between its marks, so its centre is a mean and needn't be a level. Weight in a distant band can pull a mark far out, and the centre too.", "The shares of the highest filled and the lowest empty state are means over any states that are degenerate with them. Those within 0.3 eV can differ, since a flatter band nearby can outweigh that state.", "The rest of the states lies in shells that aren't named, such as most elements' outer s, or in no orbital, as between the atoms. Most metals' empty p shells aren't projected on, so their neighbours' counts and shares take in part of that weight.", "These states are calculated without spin–orbit coupling, which would split Hf 5d.", "The remaining notes are on the crystal's structure and ground state.", "In a wide-gap oxide of Ti, V, Nb, Ta, Mo or W, the gap in r²SCAN is typically 0 to 15% below the measured edge of absorption, by our tests."], "values": {"filled_shells": {"Hf 5d": {"electrons_per_atom": 1.7, "centre_eV": -3.45, "lower_mark_eV": -4.8, "upper_mark_eV": -1.4}, "Ti 3d": {"electrons_per_atom": 1.9, "centre_eV": -3.13, "lower_mark_eV": -4.6, "upper_mark_eV": -1.2}, "O 2p": {"electrons_per_atom": 4.9, "centre_eV": -2.44, "lower_mark_eV": -4.6, "upper_mark_eV": -0.7}}, "shares_within_0.3_eV_of_the_valence_band_top_percent": {"O 2p": 97, "Hf 5d": 2, "the rest": 2}, "shares_within_0.3_eV_of_the_conduction_band_bottom_percent": {"Ti 3d": 79, "O 2p": 12, "Hf 5d": 6, "the rest": 2}, "shares_of_the_highest_filled_state_percent": {"O 2p": 99, "the rest": 1}, "shares_of_the_lowest_empty_state_percent": {"Ti 3d": 82, "O 2p": 10, "Hf 5d": 6, "the rest": 2}}, "structure": {"cell": {"a": 8.411, "b": 8.476, "c": 9.424, "alpha": 111.07, "beta": 107.69, "gamma": 104.98}, "sites": [["Hf", "2i", 0.1209, 0.3688, 0.0363], ["Hf", "2i", 0.124, 0.8671, 0.5358], ["Hf", "2i", 0.1643, 0.1606, 0.2839], ["Hf", "2i", 0.3313, 0.8396, 0.2135], ["Hf", "2i", 0.3337, 0.3446, 0.7198], ["Hf", "2i", 0.3742, 0.1289, 0.9658], ["Hf", "2i", 0.3745, 0.6322, 0.4668], ["Ti", "2i", 0.1717, 0.6536, 0.778], ["O", "2i", 0.0878, 0.8821, 0.1413], ["O", "2i", 0.0891, 0.3914, 0.6436], ["O", "2i", 0.0993, 0.3963, 0.266], ["O", "2i", 0.1119, 0.9006, 0.7664], ["O", "2i", 0.1325, 0.0999, 0.4898], ["O", "2i", 0.1333, 0.595, 0.9847], ["O", "2i", 0.2387, 0.6975, 0.6185], ["O", "2i", 0.244, 0.2041, 0.1148], ["O", "2i", 0.2573, 0.7997, 0.391], ["O", "2i", 0.2608, 0.303, 0.8926], ["O", "2i", 0.3617, 0.8979, 0.0081], ["O", "2i", 0.3671, 0.4058, 0.5154], ["O", "2i", 0.3897, 0.1007, 0.7346], ["O", "2i", 0.3894, 0.6017, 0.2362], ["O", "2i", 0.4049, 0.6212, 0.8593], ["O", "2i", 0.4131, 0.1202, 0.3599]], "relaxed_in": "r²SCAN", "starting_structure": "an ordered model of a disordered alloy, made by putting other elements into a structure from the Materials Project or the Crystallography Open Database and relaxing it with the learned potential PET-OMat"}, "ground_state": {"method": "r²SCAN", "program": "our DFT code", "energy_above_hull_meV_per_atom": 16, "magnetic_order": "none"}, "run_times": {"this_property": ["Our DFT code, r²SCAN single point with density of states (48 atoms, 4×4×4 k-mesh, 448-point k-mesh for the density of states): 5.1 min on 16 vCPUs (AMD EPYC)."]}}